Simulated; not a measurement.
{"formula": "Y4Ni3Si", "space_group": "Pmm2", "property": "optical response and colour of a metal", "method": {"name": "r²SCAN", "program": "dft", "known_error": "In our tests on 21 metals, its reflectance near 633 nm missed the measured one by 4 percentage points in the median, but by 19 to 28 in copper, TiN and AuAl₂, and in an earlier test by 38 in VN."}, "notes": ["The spectrum is that of independent particles, without local fields or spin–orbit coupling. The free electrons' damping isn't calculated, but taken as 0.1 eV. The transitions between bands are smeared by 0.1 eV, and their lifetimes, which would smooth peaks and dips, are left out.", "A reflectance is a flat surface's at normal incidence, and the colour is that of its mirror reflection in daylight. They and ε are means over polarisations. The film is free-standing and has that mean ε, and the sunlight is AM1.5G. The sphere is far smaller than the wavelength, and a value for a range is a mean over photon energy.", "The lowest plasmon is taken as the first energy at which ε₁ rises through zero with an ε₂ under 2, or under 5 if that zero is sharp. The strongest peak of energy loss can lie far higher. Over 8 eV ε₁ often grazes zero, so the plasmon can be many eV wide, and another zero could have counted. Its energy hasn't been tested against measurement."], "values": {"unscreened_plasma_energy_of_free_electrons_eV": 2.87, "least_unscreened_plasma_energy_over_polarisations_eV": 1.62, "polarisation_of_plasmon_and_onset": "along b", "lowest_plasmon_eV": 13.64, "interband_onset_eV": null, "reflectance_percent": {"450 nm": 50, "550 nm": 59, "633 nm": 58, "650 nm": 59}, "permittivity_at_633_nm": {"ε1": -4.5, "ε2": 19}, "interband_ε2": {"0.5 eV": 61, "0.75 eV": 45, "1 eV": 34, "1.25 eV": 30, "1.5 eV": 28, "2 eV": 18, "3 eV": 10, "5 eV": 5.9}, "plasmonic_quality_−ε1/ε2_at_633_nm": 0.24, "colour_CIELAB": {"L*": 81, "a*": -2, "b*": 7, "C*": 8}, "sunlight_absorbed_by_an_opaque_piece_percent": 41, "daylight_through_a_10_nm_film_percent": 27, "width_of_hyperbolic_range_eV": 0.0, "absorption_of_a_small_sphere_in_water_um2_per_um3": {"400 to 700 nm": 21, "700 to 1350 nm": 5.0}, "mean_interband_ε2_from_800_to_2500_nm": 38}, "structure": {"cell": {"a": 3.967, "b": 4.027, "c": 10.397}, "sites": [["Y", "1a", 0, 0, 0], ["Y", "1b", 0, 0.5, 0.2845], ["Y", "1c", 0.5, 0, 0.5005], ["Y", "1d", 0.5, 0.5, 0.7791], ["Ni", "1a", 0, 0, 0.7072], ["Ni", "1b", 0, 0.5, 0.5769], ["Ni", "1c", 0.5, 0, 0.2073], ["Si", "1d", 0.5, 0.5, 0.0752]], "relaxed_in": "r²SCAN", "starting_structure": "a calculated one from the Alexandria database"}, "ground_state": {"method": "r²SCAN", "program": "dft", "energy_above_hull_meV_per_atom": 30, "magnetic_order": "none"}, "notes_on_the_results": {"notes": ["The free electrons' plasma energy is 2.87 eV (3.2 along a, 3.4 along b and 1.6 along c). The plasmon is given for light polarised along b, where the crystal conducts best. With the transitions between bands, the lowest plasmon lies at 13.64 eV, where that polarisation's ε₁ rises through zero and ε₂, with the free electrons' part, is 0.58.", "For light polarised along b, the ε₂ of the transitions between bands is already over 1 at 0.3 eV, the lowest energy that is looked at, so no onset is given. A clear window, in which it stays under 1 just above the plasmon, is looked for only where the plasmon lies under 5 eV.", "At 633 nm, depending on the polarisation, it reflects 53% along a, 59% along b and 61% along c, a contrast of 7 points by the unrounded values.", "The absorption of a small sphere of it in water has no strong, clear peak between 0.5 and 5 eV, but rises to 69 μm² per μm³ by 5 eV. The sphere's plasmon needs ε₁ near −3.5 and a small ε₂.", "From 0.3 eV, the lowest energy that is looked at, to 1.69 eV, ε₁ is negative for one polarisation and positive for another, and that is the widest of several such stretches. But to count as hyperbolic it has to be larger in size than ε₂ in both, and no such range is 0.05 eV wide. Within that stretch it comes nearest at 0.30 eV, where ε is −71 + 98i along a, −95 + 130i along b and 44 + 80i along c."]}, "run_times": {"this_property": ["r²SCAN single point with independent-particle optics (8 atoms, 336 k-points, 168-point k-mesh for the optics, 136 bands, k·p interpolation between the k-points): 1.8 min on 4 vCPUs (AMD EPYC)."]}}